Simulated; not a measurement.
{"formula": "Sm3TaO7", "space_group": "Cmcm", "property": "Bader charges", "method": {"name": "r²SCAN, with Bader's analysis of the density", "program": "our DFT code", "known_error": "In our tests on ten compounds of lanthanides with 4f in the core, our DFT code's charge on the lanthanide was 0.03 to 0.08 e higher than VASP's, and no other element's differed by more."}, "notes": ["Sites are numbered by element in the order of the structure's list, and are given only where an element's atoms differ by 0.05 e or more.", "A Bader charge is not an oxidation state: in a salt it's usually smaller, and in an alloy it also counts how the atoms share the space.", "Our own script averages the atoms' charges, and gives any maximum of the density on a bond between two like atoms of a non-metal or metalloid to those atoms.", "The values leave out spin–orbit coupling.", "The remaining notes are on the crystal's structure and ground state.", "A measured crystal that otherwise matches it is reported with a distortion to a lower symmetry, which the calculated one lacks.", "Sm is calculated as trivalent, with its 4f electrons held in the core, so their moment and levels are left out. Its PAW file is pslibrary's, regenerated with an added f projector that was set by agreement with VASP.", "Sm's empty 4f level may really lie below the conduction band, and narrow the gap.", "The gap in r²SCAN is usually too narrow, unless a real 4f level lies inside it.", "With spin–orbit coupling a gap in r²SCAN is usually too narrow, so it needn't be nearer the real one than the gap without.", "The ground state's values with spin–orbit coupling are our DFT code's without it, plus the changes that VASP finds in r²SCAN, since our DFT code can't add it with our PAW files that hold 4f electrons in the core."], "caution": "The crystal's structure or ground state is in some doubt; see the notes after the results.", "structure": {"cell": {"a": 7.55, "b": 10.714, "c": 7.607}, "sites": [["Sm", "4a", 0, 0, 0], ["Sm", "8g", 0.2325, 0.2681, 0.25], ["Ta", "4b", 0, 0.5, 0], ["O", "4c", 0, 0.1355, 0.25], ["O", "4c", 0, 0.4393, 0.25], ["O", "4c", 0, 0.8705, 0.25], ["O", "16h", 0.1932, 0.3771, 0.5305]], "relaxed_in": "r²SCAN", "starting_structure": "a calculated one from the Materials Project"}, "values": {"mean_charges_e": {"Sm": 2.21, "Ta": 3.04, "O": -1.38}, "charges_of_unlike_sites_e": {"O1": -1.42, "O2": -1.36, "O3": -1.44, "O4": -1.37}, "mean_basin_volumes_Å3": {"Sm": 15.3, "Ta": 9.0, "O": 14.1}}, "ground_state": {"method": "r²SCAN", "program": "our DFT code", "energy_above_hull_meV_per_atom": 0, "magnetic_order_without_4f_moments": "none"}, "notes_on_the_results": {"notes": ["The remaining notes are on the crystal's structure and ground state.", "The ground state's band edges weren't searched for again with spin–orbit coupling, so its gap with that may be too wide."]}, "run_times": {"this_property": ["Our DFT code, r²SCAN single point with Bader charges (22 atoms, 128 k-points): 47 s on 4 vCPUs (AMD EPYC)."]}}